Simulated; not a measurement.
{"formula": "YPO", "space_group": "Pnma", "property": "orbital make-up of the electronic states", "method": {"name": "r²SCAN, with Löwdin's projections of the states", "program": "our DFT code", "known_error": "In our tests on 61 crystals, our DFT code and VASP agreed within 0.05 eV on a centre and 1 point on a share nine times in ten, but another choice of orbitals often changes a share by 10 to 60% of itself, and typically moves a centre by 0.1 eV, or by 0.3 for an early metal's d and 0.7 for a metal's p."}, "notes": ["Our DFT code projects the states on free atoms' orbitals, made orthogonal by Löwdin's method, and our own script averages over energy, so counts and shares are approximate.", "A shell's centre is the mean energy of the middle 80% of its filled states, over all its element's atoms, and its marks are the means around their 10% and 90% points. Its count includes its share of the bonds, so a formally empty shell has one too.", "What a shell has below the lowest energy that is counted, as in the 2s bands of N, O and F, is left out, so its count can be short.", "Energies are from the Fermi level, and states are counted down to −12 eV. A shell may have gaps between its marks, so its centre is a mean and needn't be a level. Weight in a distant band can pull a mark far out, and the centre too.", "Densities of states are of both spins, and are converged to about 5%, except beside narrow peaks and in dips. Those at the Fermi level are averaged over about 0.1 eV, so beside a steep edge they take in its tail.", "The rest of the states lies in shells that aren't named, such as most elements' outer s, or in no orbital, as between the atoms. Most metals' empty p shells aren't projected on, so their neighbours' counts and shares take in part of that weight.", "The d shell of Y is wide enough to take in part of the neighbours' states, so its weight in the filled states and at the Fermi level can be too high."], "caution": "The crystal's structure or ground state is in some doubt; see the notes after the results.", "values": {"filled_shells": {"Y 4d": {"electrons_per_atom": 1.5, "centre_eV": -4.42, "lower_mark_eV": -6.7, "upper_mark_eV": -1.3}, "P 3p": {"electrons_per_atom": 3.3, "centre_eV": -4.23, "lower_mark_eV": -8.3, "upper_mark_eV": -1.4}, "O 2p": {"electrons_per_atom": 4.9, "centre_eV": -4.75, "lower_mark_eV": -5.9, "upper_mark_eV": -3.5}}, "states_at_the_fermi_level_per_eV_per_atom": 0.002, "mean_states_per_eV_per_atom_in_ranges_from_the_fermi_level": {"−1.5 to 0 eV": 0.15, "−0.3 to 0 eV": 0.01, "0 to 0.3 eV": 0.007, "0 to 1.5 eV": 0.11}, "shares_at_the_fermi_level_percent": {"P 3p": 66, "Y 4d": 13, "O 2p": 2, "the rest": 19}, "states_at_the_fermi_level_per_eV_per_atom_of_its_element": {"Y 4d": 0.001, "P 3p": 0.003, "O 2p": 0.0}}, "structure": {"cell": {"a": 15.286, "b": 3.365, "c": 3.387}, "sites": [["Y", "4c", 0.159, 0.25, 0.2326], ["P", "4c", 0.0005, 0.25, 0.725], ["O", "4c", 0.3082, 0.25, 0.2351]], "relaxed_in": "r²SCAN", "starting_structure": "a calculated one from the Alexandria database"}, "ground_state": {"method": "r²SCAN", "program": "our DFT code", "energy_above_hull_meV_per_atom": 90, "magnetic_order": "none"}, "notes_on_the_results": {"notes": ["Within 1.5 eV of the Fermi level the density of states, per eV and atom and averaged over about 0.1 eV, is highest (0.27) at −1.00 eV. Within 1.5 eV of the Fermi level it is lowest (0.002) at +0.05 eV.", "The remaining notes are on the crystal's structure and ground state.", "The ground state's bands, in r²SCAN, touch or overlap only slightly, and that functional can close a real gap."]}, "run_times": {"this_property": ["Our DFT code, r²SCAN single point with density of states (12 atoms, 243 k-points, 1,900-point k-mesh for the density of states): 32 s on 16 vCPUs (Intel Xeon)."]}}